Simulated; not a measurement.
{"material": "amorphous Zr₀.₆Ti₀.₄O₁.₂₂N₀.₅₂ on GaN", "family": "amorphous insulators on GaN and silicon carbide", "design": {"channel": "GaN", "host": "Zr", "guest": "Ti", "share": 0.4, "nitrogen": 0.3}, "what": "one periodic stack of partly crystallised Zr₀.₆Ti₀.₄O₁.₂₂N₀.₅₂ and GaN(0001), with two interfaces", "formula": "Ga120Ti16Zr24H18N144O53", "method": "Quenched from the melt with the learned potential PET-MAD, and partly relaxed in r²SCAN with the channel's inner planes held. The barriers use this stack's line-up, HSE06 edges for the channel, and dielectric-dependent PBE0 edges for the vibrating glass. The channel is two mirrored halves, whose backs are capped with hydrogen and face each other across a gap.", "check_against_measurements": {"summary": "Barriers for holes were compared with 18 photoemission values from three groups, mostly of simple oxides on GaN. A change of insulator within one group's values was 0.63 eV off, against 1.03 eV for predicting no change, but among the metal oxides alone it was hardly better than predicting no change. Barriers for electrons failed the same check (1.6 eV off, no better than no change), and oxynitrides, the interface's own dipole and the other properties are unchecked.", "properties": {"barrier for holes": {"bar": "missed, with an error in a change of 0.63 eV, where 0.5 was allowed and predicting no change gives 1.03", "least_change_taken_as_resolved": "0.65 eV"}}, "failed": {"barrier for electrons": "an error in a change of 1.63 eV, against a bar of 0.50 and 1.60 for predicting no change"}}, "known_limit": "Against 12 measured cases on GaN and SiC, ten of this method's conduction edges were within about 0.8 eV, as often high as low. MgO's was about 3 eV too low, and that of an oxide of Al and Ti 1.5 eV too high. So a change in the barrier for electrons between insulators was no better than predicting none.", "caveats": ["By our own rule, a cell is partly crystallised if its cations' strongest Bragg peak is over half a perfect crystal's. Glassy ones have 0.15 to 0.4 of it, and some lie between.", "The hybrid's gaps of these glasses can miss those of real films by about 2 eV either way. Silica's is 9.9 eV against a measured 8.9 (Afanas'ev and Stesmans, 2000), and MgO's barriers on GaN are 2.3 eV for holes and 0.1 for electrons, against a measured 1.2 and 2.8 (Supardan and colleagues, 2019)."], "against_photoemission": "This very pair wasn't compared. In the check's ZrO₂ on GaN, the insulator's conduction edge over the channel's valence edge is 0.32 eV below one group's measured value, and the barrier for holes is 0.75 eV above one group's measured value. Nitrogen moves the valence edge, and this design may miss by another amount.", "quench_ps": 13.8, "partly_crystallised": true, "strongest_bragg_peak_of_the_cations": 0.529, "barriers_ev": {"electrons": 0.248, "holes": 0.187}, "r2scan_gap_at_one_k_point_ev": 1.989, "largest_force_left_ev_angstrom": 0.134, "structure_from_learned_potential": {"lattice_angstrom": [[9.567, 5.524, 0.0], [-9.567, 5.524, 0.0], [0.0, 0.0, 44.314]], "sites_fractional": [["Ga", 1.0, 0.5049, 0.6327], ["Ga", 0.1668, 0.8355, 0.6333], ["Ga", 0.005, 0.0018, 0.635], ["Ga", 0.1666, 0.3339, 0.6325], ["Ga", 0.3338, 0.6698, 0.632], ["Ga", 0.3349, 0.1767, 0.6326], ["Ga", 0.5063, 0.5051, 0.6303], ["Ga", 0.6653, 0.8362, 0.6316], ["Ga", 0.4988, 0.0032, 0.6316], ["Ga", 0.6705, 0.3356, 0.6352], ["Ga", 0.8313, 0.6733, 0.6335], ["Ga", 0.8384, 0.1724, 0.6342], ["N", 0.1666, 0.6687, 0.6186], ["N", 0.3324, 0.005, 0.6191], ["N", 0.1663, 0.1688, 0.6177], ["N", 0.3343, 0.5024, 0.619], ["N", 0.4993, 0.8373, 0.6178], ["N", 0.509, 0.3389, 0.6178], ["N", 0.6682, 0.6733, 0.6168], ["N", 0.8359, 0.0038, 0.6203], ["N", 0.6696, 0.1691, 0.6197], ["N", 0.832, 0.5044, 0.62], ["N", 0.0004, 0.8345, 0.6188], ["N", 0.0019, 0.3389, 0.6187], ["Ga", 0.1664, 0.667, 0.5744], ["Ga", 0.3327, 0.0005, 0.5747], ["Ga", 0.1664, 0.1665, 0.5743], ["Ga", 0.333, 0.5, 0.5745], ["Ga", 0.5001, 0.8338, 0.574], ["Ga", 0.5017, 0.3337, 0.5742], ["Ga", 0.6674, 0.6677, 0.5736], ["Ga", 0.8345, 0.0009, 0.5753], ["Ga", 0.6676, 0.1676, 0.5749], ["Ga", 0.8324, 0.5004, 0.5751], ["Ga", 0.9999, 0.8336, 0.5749], ["Ga", 0.0003, 0.334, 0.5745], ["N", 0.0, 0.5, 0.5601], ["N", 0.1667, 0.8333, 0.5601], ["N", 0.0, 0.0, 0.5601], ["N", 0.1667, 0.3333, 0.5601], ["N", 0.3333, 0.6667, 0.5601], ["N", 0.3333, 0.1667, 0.5601], ["N", 0.5, 0.5, 0.5601], ["N", 0.6667, 0.8333, 0.5601], ["N", 0.5, 0.0, 0.5601], ["N", 0.6667, 0.3333, 0.5601], ["N", 0.8333, 0.6667, 0.5601], ["N", 0.8333, 0.1667, 0.5601], ["Ga", 0.0, 0.5, 0.5159], ["Ga", 0.1667, 0.8333, 0.5159], ["Ga", 0.0, 0.0, 0.5159], ["Ga", 0.1667, 0.3333, 0.5159], ["Ga", 0.3333, 0.6667, 0.5159], ["Ga", 0.3333, 0.1667, 0.5159], ["Ga", 0.5, 0.5, 0.5159], ["Ga", 0.6667, 0.8333, 0.5159], ["Ga", 0.5, 0.0, 0.5159], ["Ga", 0.6667, 0.3333, 0.5159], ["Ga", 0.8333, 0.6667, 0.5159], ["Ga", 0.8333, 0.1667, 0.5159], ["N", 0.1667, 0.6667, 0.5015], ["N", 0.3333, 1.0, 0.5015], ["N", 0.1667, 0.1667, 0.5015], ["N", 0.3333, 0.5, 0.5015], ["N", 0.5, 0.8333, 0.5015], ["N", 0.5, 0.3333, 0.5015], ["N", 0.6667, 0.6667, 0.5015], ["N", 0.8333, 1.0, 0.5015], ["N", 0.6667, 0.1667, 0.5015], ["N", 0.8333, 0.5, 0.5015], ["N", 0.0, 0.8333, 0.5015], ["N", 1.0, 0.3333, 0.5015], ["Ga", 0.1667, 0.6667, 0.4573], ["Ga", 0.3333, 1.0, 0.4573], ["Ga", 0.1667, 0.1667, 0.4573], ["Ga", 0.3333, 0.5, 0.4573], ["Ga", 0.5, 0.8333, 0.4573], ["Ga", 0.5, 0.3333, 0.4573], ["Ga", 0.6667, 0.6667, 0.4573], ["Ga", 0.8333, 1.0, 0.4573], ["Ga", 0.6667, 0.1667, 0.4573], ["Ga", 0.8333, 0.5, 0.4573], ["Ga", 0.0, 0.8333, 0.4573], ["Ga", 1.0, 0.3333, 0.4573], ["N", 0.0, 0.5, 0.4429], ["N", 0.1667, 0.8333, 0.4429], ["N", 0.0, 0.0, 0.4429], ["N", 0.1667, 0.3333, 0.4429], ["N", 0.3333, 0.6667, 0.4429], ["N", 0.3333, 0.1667, 0.4429], ["N", 0.5, 0.5, 0.4429], ["N", 0.6667, 0.8333, 0.4429], ["N", 0.5, 0.0, 0.4429], ["N", 0.6667, 0.3333, 0.4429], ["N", 0.8333, 0.6667, 0.4429], ["N", 0.8333, 0.1667, 0.4429], ["Ga", 0.0, 0.5, 0.3987], ["Ga", 0.1667, 0.8333, 0.3987], ["Ga", 0.0, 0.0, 0.3987], ["Ga", 0.1667, 0.3333, 0.3987], ["Ga", 0.3333, 0.6667, 0.3987], ["Ga", 0.3333, 0.1667, 0.3987], ["Ga", 0.5, 0.5, 0.3987], ["Ga", 0.6667, 0.8333, 0.3987], ["Ga", 0.5, 0.0, 0.3987], ["Ga", 0.6667, 0.3333, 0.3987], ["Ga", 0.8333, 0.6667, 0.3987], ["Ga", 0.8333, 0.1667, 0.3987], ["N", 0.1667, 0.6667, 0.3843], ["N", 0.3333, 1.0, 0.3843], ["N", 0.1667, 0.1667, 0.3843], ["N", 0.3333, 0.5, 0.3843], ["N", 0.5, 0.8333, 0.3843], ["N", 0.5, 0.3333, 0.3843], ["N", 0.6667, 0.6667, 0.3843], ["N", 0.8333, 1.0, 0.3843], ["N", 0.6667, 0.1667, 0.3843], ["N", 0.8333, 0.5, 0.3843], ["N", 0.0, 0.8333, 0.3843], ["N", 1.0, 0.3333, 0.3843], ["H", 0.3333, 1.0, 0.3613], ["H", 0.1667, 0.1667, 0.3613], ["H", 0.3333, 0.5, 0.3613], ["H", 0.5, 0.8333, 0.3613], ["H", 0.6667, 0.6667, 0.3613], ["H", 0.6667, 0.1667, 0.3613], ["H", 0.8333, 0.5, 0.3613], ["H", 0.0, 0.8333, 0.3613], ["H", 1.0, 0.3333, 0.3613], ["Ga", 0.0008, 0.5002, 0.9996], ["Ga", 0.1667, 0.8308, 0.0021], ["Ga", 0.998, 0.0012, 0.0002], ["Ga", 0.1646, 0.3302, 0.9994], ["Ga", 0.3319, 0.6662, 0.9995], ["Ga", 0.3335, 0.1625, 0.9974], ["Ga", 0.4988, 0.4995, 0.001], ["Ga", 0.6672, 0.8308, 0.001], ["Ga", 0.5, 0.9984, 0.0002], ["Ga", 0.6668, 0.3388, 0.0009], ["Ga", 0.8367, 0.6683, 0.0019], ["Ga", 0.8334, 0.1677, 0.0003], ["N", 0.166, 0.6651, 0.0154], ["N", 0.334, 0.999, 0.0143], ["N", 0.168, 0.1654, 0.014], ["N", 0.3308, 0.4984, 0.0137], ["N", 0.4998, 0.8322, 0.0148], ["N", 0.4961, 0.3303, 0.0142], ["N", 0.6659, 0.6641, 0.0153], ["N", 0.8323, 0.0005, 0.0144], ["N", 0.6661, 0.1685, 0.0137], ["N", 0.836, 0.5011, 0.0155], ["N", 0.0023, 0.8374, 0.0149], ["N", 0.001, 0.3335, 0.0144], ["Ga", 0.1666, 0.6661, 0.0589], ["Ga", 0.3338, 0.0006, 0.0585], ["Ga", 0.1675, 0.1667, 0.058], ["Ga", 0.3327, 0.4998, 0.0582], ["Ga", 0.4997, 0.8331, 0.0585], ["Ga", 0.4991, 0.3324, 0.0584], ["Ga", 0.6663, 0.6662, 0.059], ["Ga", 0.8334, 0.0002, 0.0586], ["Ga", 0.6667, 0.1669, 0.0583], ["Ga", 0.8342, 0.5001, 0.059], ["Ga", 0.0005, 0.8343, 0.0589], ["Ga", 0.0007, 0.3338, 0.0584], ["N", 0.0, 0.5, 0.0731], ["N", 0.1667, 0.8333, 0.0731], ["N", 0.0, 0.0, 0.0731], ["N", 0.1667, 0.3333, 0.0731], ["N", 0.3333, 0.6667, 0.0731], ["N", 0.3333, 0.1667, 0.0731], ["N", 0.5, 0.5, 0.0731], ["N", 0.6667, 0.8333, 0.0731], ["N", 0.5, 0.0, 0.0731], ["N", 0.6667, 0.3333, 0.0731], ["N", 0.8333, 0.6667, 0.0731], ["N", 0.8333, 0.1667, 0.0731], ["Ga", 0.0, 0.5, 0.1172], ["Ga", 0.1667, 0.8333, 0.1172], ["Ga", 0.0, 0.0, 0.1172], ["Ga", 0.1667, 0.3333, 0.1172], ["Ga", 0.3333, 0.6667, 0.1172], ["Ga", 0.3333, 0.1667, 0.1172], ["Ga", 0.5, 0.5, 0.1172], ["Ga", 0.6667, 0.8333, 0.1172], ["Ga", 0.5, 0.0, 0.1172], ["Ga", 0.6667, 0.3333, 0.1172], ["Ga", 0.8333, 0.6667, 0.1172], ["Ga", 0.8333, 0.1667, 0.1172], ["N", 0.1667, 0.6667, 0.1317], ["N", 0.3333, 1.0, 0.1317], ["N", 0.1667, 0.1667, 0.1317], ["N", 0.3333, 0.5, 0.1317], ["N", 0.5, 0.8333, 0.1317], ["N", 0.5, 0.3333, 0.1317], ["N", 0.6667, 0.6667, 0.1317], ["N", 0.8333, 1.0, 0.1317], ["N", 0.6667, 0.1667, 0.1317], ["N", 0.8333, 0.5, 0.1317], ["N", 0.0, 0.8333, 0.1317], ["N", 1.0, 0.3333, 0.1317], ["Ga", 0.1667, 0.6667, 0.1758], ["Ga", 0.3333, 1.0, 0.1758], ["Ga", 0.1667, 0.1667, 0.1758], ["Ga", 0.3333, 0.5, 0.1758], ["Ga", 0.5, 0.8333, 0.1758], ["Ga", 0.5, 0.3333, 0.1758], ["Ga", 0.6667, 0.6667, 0.1758], ["Ga", 0.8333, 1.0, 0.1758], ["Ga", 0.6667, 0.1667, 0.1758], ["Ga", 0.8333, 0.5, 0.1758], ["Ga", 0.0, 0.8333, 0.1758], ["Ga", 1.0, 0.3333, 0.1758], ["N", 0.0, 0.5, 0.1903], ["N", 0.1667, 0.8333, 0.1903], ["N", 0.0, 0.0, 0.1903], ["N", 0.1667, 0.3333, 0.1903], ["N", 0.3333, 0.6667, 0.1903], ["N", 0.3333, 0.1667, 0.1903], ["N", 0.5, 0.5, 0.1903], ["N", 0.6667, 0.8333, 0.1903], ["N", 0.5, 0.0, 0.1903], ["N", 0.6667, 0.3333, 0.1903], ["N", 0.8333, 0.6667, 0.1903], ["N", 0.8333, 0.1667, 0.1903], ["Ga", 0.0, 0.5, 0.2344], ["Ga", 0.1667, 0.8333, 0.2344], ["Ga", 0.0, 0.0, 0.2344], ["Ga", 0.1667, 0.3333, 0.2344], ["Ga", 0.3333, 0.6667, 0.2344], ["Ga", 0.3333, 0.1667, 0.2344], ["Ga", 0.5, 0.5, 0.2344], ["Ga", 0.6667, 0.8333, 0.2344], ["Ga", 0.5, 0.0, 0.2344], ["Ga", 0.6667, 0.3333, 0.2344], ["Ga", 0.8333, 0.6667, 0.2344], ["Ga", 0.8333, 0.1667, 0.2344], ["N", 0.1667, 0.6667, 0.2489], ["N", 0.3333, 1.0, 0.2489], ["N", 0.1667, 0.1667, 0.2489], ["N", 0.3333, 0.5, 0.2489], ["N", 0.5, 0.8333, 0.2489], ["N", 0.5, 0.3333, 0.2489], ["N", 0.6667, 0.6667, 0.2489], ["N", 0.8333, 1.0, 0.2489], ["N", 0.6667, 0.1667, 0.2489], ["N", 0.8333, 0.5, 0.2489], ["N", 0.0, 0.8333, 0.2489], ["N", 1.0, 0.3333, 0.2489], ["H", 0.3333, 1.0, 0.2719], ["H", 0.1667, 0.1667, 0.2719], ["H", 0.3333, 0.5, 0.2719], ["H", 0.5, 0.8333, 0.2719], ["H", 0.6667, 0.6667, 0.2719], ["H", 0.6667, 0.1667, 0.2719], ["H", 0.8333, 0.5, 0.2719], ["H", 0.0, 0.8333, 0.2719], ["H", 1.0, 0.3333, 0.2719], ["O", 0.5124, 0.3957, 0.9024], ["O", 0.0114, 0.0284, 0.8484], ["O", 0.813, 0.4238, 0.7347], ["Zr", 0.2161, 0.1389, 0.7569], ["Ti", 0.4086, 0.2656, 0.8231], ["Zr", 0.1991, 0.0459, 0.8671], ["N", 0.3732, 0.234, 0.6728], ["N", 0.5846, 0.6848, 0.7823], ["Zr", 0.3568, 0.9484, 0.7571], ["O", 0.9859, 0.5093, 0.6754], ["N", 0.0564, 0.744, 0.7273], ["N", 0.1908, 0.9537, 0.7825], ["Ti", 0.4389, 0.6994, 0.7504], ["Ti", 0.5549, 0.0932, 0.8144], ["N", 0.0089, 0.5064, 0.9564], ["N", 0.0327, 0.3389, 0.7954], ["O", 0.7963, 0.6951, 0.6737], ["Zr", 0.3891, 0.7949, 0.8698], ["O", 0.8263, 0.0077, 0.8991], ["N", 0.3269, 0.1427, 0.9539], ["O", 0.1445, 0.1289, 0.9072], ["O", 0.6999, 0.2536, 0.848], ["O", 0.6938, 0.312, 0.6784], ["N", 0.4992, 0.9291, 0.789], ["Zr", 0.8474, 0.8576, 0.8784], ["O", 0.7554, 0.6809, 0.7325], ["O", 0.1731, 0.6909, 0.8978], ["Ti", 0.7011, 0.5977, 0.8192], ["Ti", 0.1198, 0.401, 0.7542], ["Ti", 0.096, 0.9201, 0.7047], ["O", 0.5214, 0.5316, 0.672], ["O", 0.085, 0.4977, 0.7244], ["N", 0.677, 0.4864, 0.7839], ["Zr", 0.6895, 0.5654, 0.9345], ["N", 0.3238, 0.6789, 0.9568], ["O", 0.9987, 0.0113, 0.9573], ["Zr", 0.8306, 0.3553, 0.9349], ["Zr", 0.7207, 0.1171, 0.8808], ["Ti", 0.8648, 0.3573, 0.6984], ["N", 0.2775, 0.0354, 0.7231], ["O", 0.6844, 0.3733, 0.9596], ["O", 0.8377, 0.6812, 0.9611], ["Zr", 0.1773, 0.5593, 0.8123], ["Zr", 0.6347, 0.3012, 0.7603], ["Ti", 0.4816, 0.8444, 0.6939], ["N", 0.2837, 0.5542, 0.7729], ["N", 0.2609, 0.2402, 0.8473], ["N", 0.4609, 0.5777, 0.725], ["O", 0.7067, 0.7002, 0.9028], ["O", 0.4246, 0.6768, 0.8368], ["N", 0.1883, 0.2943, 0.7332], ["O", 0.3001, 0.0016, 0.9022], ["O", 0.8991, 0.186, 0.8434], ["Zr", 0.0171, 0.1616, 0.702], ["Zr", 0.3572, 0.382, 0.698], ["O", 0.5034, 0.9876, 0.9581], ["O", 0.1701, 0.3269, 0.6747], ["Zr", 0.1419, 0.972, 0.9359], ["N", 0.3444, 0.7872, 0.7279], ["N", 0.723, 0.2097, 0.791], ["O", 0.2196, 0.7272, 0.8409], ["O", 0.9104, 0.2713, 0.9033], ["Zr", 0.6588, 0.3877, 0.8742], ["Zr", 0.9907, 0.1703, 0.9289], ["O", 0.023, 0.009, 0.7346], ["Ti", 0.8816, 0.3126, 0.82], ["Zr", 0.3397, 0.3248, 0.9332], ["Zr", 0.5084, 0.8022, 0.9351], ["Ti", 0.6571, 0.6852, 0.6962], ["O", 0.8117, 0.5031, 0.9053], ["O", 0.4339, 0.6742, 0.8945], ["O", 0.8914, 0.2135, 0.7324], ["O", 0.7752, 0.9593, 0.786], ["Zr", 0.4714, 0.1664, 0.6998], ["Zr", 0.4869, 0.4741, 0.7634], ["O", 0.0749, 0.1077, 0.7943], ["O", 0.3391, 0.3141, 0.7882], ["O", 0.3341, 0.6995, 0.6738], ["O", 0.6577, 0.8176, 0.9599], ["Ti", 0.7446, 0.8088, 0.7585], ["N", 0.5388, 0.4477, 0.8404], ["N", 0.0296, 0.0103, 0.677], ["O", 0.1578, 0.8211, 0.6752], ["O", 0.9851, 0.4858, 0.8421], ["O", 0.157, 0.817, 0.9589], ["O", 0.0864, 0.8543, 0.8407], ["O", 0.8829, 0.7671, 0.7871], ["O", 0.034, 0.5947, 0.7861], ["Ti", 0.0815, 0.2159, 0.8281], ["O", 0.1997, 0.4241, 0.8412], ["O", 0.8522, 0.1897, 0.9584], ["N", 0.5207, 0.948, 0.9019], ["O", 0.6273, 0.8199, 0.6739], ["O", 0.8758, 0.2083, 0.6761], ["Ti", 0.1513, 0.6784, 0.7049], ["O", 0.4962, 0.4904, 0.9581], ["Zr", 0.603, 0.835, 0.8143], ["Zr", 0.9115, 0.6209, 0.759], ["Ti", 0.4756, 0.0696, 0.9233], ["O", 0.7297, 0.7785, 0.8391], ["O", 0.4091, 0.1153, 0.8449], ["Ti", 0.1617, 0.6613, 0.9403], ["O", 0.4934, 0.9992, 0.675], ["O", 0.8156, 0.5865, 0.8484], ["O", 0.016, 0.8497, 0.8955], ["O", 0.2651, 0.399, 0.9015], ["O", 0.1613, 0.3041, 0.957], ["O", 0.5824, 0.9686, 0.846], ["N", 0.5614, 0.1033, 0.7369], ["Ti", 0.0434, 0.9232, 0.8047], ["Zr", 0.7153, 0.0669, 0.755], ["N", 0.6396, 0.8626, 0.7321], ["Zr", 0.3744, 0.4806, 0.8656], ["Zr", 0.0344, 0.6705, 0.863], ["N", 0.6368, 0.2197, 0.9061], ["O", 0.4626, 0.1656, 0.7898], ["N", 0.4802, 0.3238, 0.7323]]}, "structure_after_r2scan": {"lattice_angstrom": [[9.567, 5.524, 0.0], [-9.567, 5.524, 0.0], [0.0, 0.0, 44.314]], "sites_fractional": [["Ga", 0.9993, 0.5041, 0.6323], ["Ga", 0.1655, 0.8335, 0.6337], ["Ga", 0.0048, 0.0003, 0.6351], ["Ga", 0.1656, 0.3321, 0.6325], ["Ga", 0.3328, 0.6684, 0.6321], ["Ga", 0.3346, 0.1746, 0.6326], ["Ga", 0.5052, 0.5034, 0.6306], ["Ga", 0.6638, 0.8343, 0.6322], ["Ga", 0.498, 0.0011, 0.6318], ["Ga", 0.67, 0.3346, 0.6355], ["Ga", 0.8297, 0.6722, 0.6343], ["Ga", 0.8375, 0.1717, 0.6343], ["N", 0.1662, 0.668, 0.6184], ["N", 0.3314, 0.0024, 0.6192], ["N", 0.166, 0.1677, 0.6176], ["N", 0.3335, 0.501, 0.619], ["N", 0.4985, 0.8357, 0.6178], ["N", 0.5087, 0.3382, 0.6178], ["N", 0.6672, 0.6722, 0.6171], ["N", 0.8348, 0.0025, 0.6205], ["N", 0.6687, 0.1679, 0.6197], ["N", 0.8312, 0.504, 0.6199], ["N", 0.9993, 0.8324, 0.619], ["N", 0.0013, 0.338, 0.6186], ["Ga", 0.1664, 0.6671, 0.5745], ["Ga", 0.3325, 0.0002, 0.5749], ["Ga", 0.1663, 0.1664, 0.5744], ["Ga", 0.333, 0.4998, 0.5746], ["Ga", 0.5001, 0.8337, 0.5741], ["Ga", 0.5018, 0.3338, 0.5744], ["Ga", 0.6674, 0.6676, 0.5739], ["Ga", 0.8342, 0.0007, 0.5755], ["Ga", 0.6674, 0.1675, 0.5751], ["Ga", 0.8321, 0.5006, 0.5753], ["Ga", 0.9997, 0.8332, 0.5751], ["Ga", 0.0004, 0.3339, 0.5746], ["N", 0.0, 0.5, 0.5601], ["N", 0.1667, 0.8333, 0.5601], ["N", 0.0, 0.0, 0.5601], ["N", 0.1667, 0.3333, 0.5601], ["N", 0.3333, 0.6667, 0.5601], ["N", 0.3333, 0.1667, 0.5601], ["N", 0.5, 0.5, 0.5601], ["N", 0.6667, 0.8333, 0.5601], ["N", 0.5, 0.0, 0.5601], ["N", 0.6667, 0.3333, 0.5601], ["N", 0.8333, 0.6667, 0.5601], ["N", 0.8333, 0.1667, 0.5601], ["Ga", 0.0, 0.5, 0.5159], ["Ga", 0.1667, 0.8333, 0.5159], ["Ga", 0.0, 0.0, 0.5159], ["Ga", 0.1667, 0.3333, 0.5159], ["Ga", 0.3333, 0.6667, 0.5159], ["Ga", 0.3333, 0.1667, 0.5159], ["Ga", 0.5, 0.5, 0.5159], ["Ga", 0.6667, 0.8333, 0.5159], ["Ga", 0.5, 0.0, 0.5159], ["Ga", 0.6667, 0.3333, 0.5159], ["Ga", 0.8333, 0.6667, 0.5159], ["Ga", 0.8333, 0.1667, 0.5159], ["N", 0.1667, 0.6667, 0.5015], ["N", 0.3333, 1.0, 0.5015], ["N", 0.1667, 0.1667, 0.5015], ["N", 0.3333, 0.5, 0.5015], ["N", 0.5, 0.8333, 0.5015], ["N", 0.5, 0.3333, 0.5015], ["N", 0.6667, 0.6667, 0.5015], ["N", 0.8333, 1.0, 0.5015], ["N", 0.6667, 0.1667, 0.5015], ["N", 0.8333, 0.5, 0.5015], ["N", 0.0, 0.8333, 0.5015], ["N", 1.0, 0.3333, 0.5015], ["Ga", 0.1667, 0.6667, 0.4573], ["Ga", 0.3333, 1.0, 0.4573], ["Ga", 0.1667, 0.1667, 0.4573], ["Ga", 0.3333, 0.5, 0.4573], ["Ga", 0.5, 0.8333, 0.4573], ["Ga", 0.5, 0.3333, 0.4573], ["Ga", 0.6667, 0.6667, 0.4573], ["Ga", 0.8333, 1.0, 0.4573], ["Ga", 0.6667, 0.1667, 0.4573], ["Ga", 0.8333, 0.5, 0.4573], ["Ga", 0.0, 0.8333, 0.4573], ["Ga", 1.0, 0.3333, 0.4573], ["N", 0.0, 0.5, 0.4429], ["N", 0.1667, 0.8333, 0.4429], ["N", 0.0, 0.0, 0.4429], ["N", 0.1667, 0.3333, 0.4429], ["N", 0.3333, 0.6667, 0.4429], ["N", 0.3333, 0.1667, 0.4429], ["N", 0.5, 0.5, 0.4429], ["N", 0.6667, 0.8333, 0.4429], ["N", 0.5, 0.0, 0.4429], ["N", 0.6667, 0.3333, 0.4429], ["N", 0.8333, 0.6667, 0.4429], ["N", 0.8333, 0.1667, 0.4429], ["Ga", 0.0, 0.5, 0.3987], ["Ga", 0.1667, 0.8333, 0.3987], ["Ga", 0.0, 0.0, 0.3987], ["Ga", 0.1667, 0.3333, 0.3987], ["Ga", 0.3333, 0.6667, 0.3987], ["Ga", 0.3333, 0.1667, 0.3987], ["Ga", 0.5, 0.5, 0.3987], ["Ga", 0.6667, 0.8333, 0.3987], ["Ga", 0.5, 0.0, 0.3987], ["Ga", 0.6667, 0.3333, 0.3987], ["Ga", 0.8333, 0.6667, 0.3987], ["Ga", 0.8333, 0.1667, 0.3987], ["N", 0.1667, 0.6667, 0.3843], ["N", 0.3333, 1.0, 0.3843], ["N", 0.1667, 0.1667, 0.3843], ["N", 0.3333, 0.5, 0.3843], ["N", 0.5, 0.8333, 0.3843], ["N", 0.5, 0.3333, 0.3843], ["N", 0.6667, 0.6667, 0.3843], ["N", 0.8333, 1.0, 0.3843], ["N", 0.6667, 0.1667, 0.3843], ["N", 0.8333, 0.5, 0.3843], ["N", 0.0, 0.8333, 0.3843], ["N", 1.0, 0.3333, 0.3843], ["H", 0.3333, 1.0, 0.3613], ["H", 0.1667, 0.1667, 0.3613], ["H", 0.3333, 0.5, 0.3613], ["H", 0.5, 0.8333, 0.3613], ["H", 0.6667, 0.6667, 0.3613], ["H", 0.6667, 0.1667, 0.3613], ["H", 0.8333, 0.5, 0.3613], ["H", 0.0, 0.8333, 0.3613], ["H", 1.0, 0.3333, 0.3613], ["Ga", 0.9998, 0.4974, 0.9994], ["Ga", 0.1663, 0.8284, 0.002], ["Ga", 0.9976, 0.9993, 0.0002], ["Ga", 0.1639, 0.3276, 0.9989], ["Ga", 0.3317, 0.6641, 0.9994], ["Ga", 0.3325, 0.1592, 0.997], ["Ga", 0.4981, 0.4968, 0.0007], ["Ga", 0.6663, 0.8282, 0.0008], ["Ga", 0.5, 0.9957, 0.9999], ["Ga", 0.6667, 0.3363, 0.0009], ["Ga", 0.8357, 0.666, 0.0016], ["Ga", 0.8332, 0.1654, 0.0003], ["N", 0.1655, 0.6628, 0.0152], ["N", 0.334, 0.9964, 0.0142], ["N", 0.1677, 0.1635, 0.0139], ["N", 0.3304, 0.496, 0.0135], ["N", 0.4995, 0.8301, 0.0148], ["N", 0.4959, 0.3282, 0.0141], ["N", 0.6653, 0.6617, 0.0152], ["N", 0.8316, 0.9982, 0.0143], ["N", 0.666, 0.1663, 0.0136], ["N", 0.8357, 0.4994, 0.0155], ["N", 0.0018, 0.8351, 0.0147], ["N", 0.001, 0.3312, 0.0144], ["Ga", 0.1665, 0.6658, 0.0588], ["Ga", 0.3338, 0.0004, 0.0583], ["Ga", 0.1675, 0.1666, 0.0579], ["Ga", 0.3325, 0.4994, 0.0581], ["Ga", 0.4996, 0.8329, 0.0585], ["Ga", 0.4989, 0.3321, 0.0582], ["Ga", 0.6662, 0.6659, 0.0589], ["Ga", 0.8333, 0.9999, 0.0586], ["Ga", 0.6665, 0.1666, 0.0582], ["Ga", 0.8342, 0.5, 0.0589], ["Ga", 0.0003, 0.834, 0.0588], ["Ga", 0.0008, 0.3336, 0.0583], ["N", 0.0, 0.5, 0.0731], ["N", 0.1667, 0.8333, 0.0731], ["N", 0.0, 0.0, 0.0731], ["N", 0.1667, 0.3333, 0.0731], ["N", 0.3333, 0.6667, 0.0731], ["N", 0.3333, 0.1667, 0.0731], ["N", 0.5, 0.5, 0.0731], ["N", 0.6667, 0.8333, 0.0731], ["N", 0.5, 0.0, 0.0731], ["N", 0.6667, 0.3333, 0.0731], ["N", 0.8333, 0.6667, 0.0731], ["N", 0.8333, 0.1667, 0.0731], ["Ga", 0.0, 0.5, 0.1172], ["Ga", 0.1667, 0.8333, 0.1172], ["Ga", 0.0, 0.0, 0.1172], ["Ga", 0.1667, 0.3333, 0.1172], ["Ga", 0.3333, 0.6667, 0.1172], ["Ga", 0.3333, 0.1667, 0.1172], ["Ga", 0.5, 0.5, 0.1172], ["Ga", 0.6667, 0.8333, 0.1172], ["Ga", 0.5, 0.0, 0.1172], ["Ga", 0.6667, 0.3333, 0.1172], ["Ga", 0.8333, 0.6667, 0.1172], ["Ga", 0.8333, 0.1667, 0.1172], ["N", 0.1667, 0.6667, 0.1317], ["N", 0.3333, 1.0, 0.1317], ["N", 0.1667, 0.1667, 0.1317], ["N", 0.3333, 0.5, 0.1317], ["N", 0.5, 0.8333, 0.1317], ["N", 0.5, 0.3333, 0.1317], ["N", 0.6667, 0.6667, 0.1317], ["N", 0.8333, 1.0, 0.1317], ["N", 0.6667, 0.1667, 0.1317], ["N", 0.8333, 0.5, 0.1317], ["N", 0.0, 0.8333, 0.1317], ["N", 1.0, 0.3333, 0.1317], ["Ga", 0.1667, 0.6667, 0.1758], ["Ga", 0.3333, 1.0, 0.1758], ["Ga", 0.1667, 0.1667, 0.1758], ["Ga", 0.3333, 0.5, 0.1758], ["Ga", 0.5, 0.8333, 0.1758], ["Ga", 0.5, 0.3333, 0.1758], ["Ga", 0.6667, 0.6667, 0.1758], ["Ga", 0.8333, 1.0, 0.1758], ["Ga", 0.6667, 0.1667, 0.1758], ["Ga", 0.8333, 0.5, 0.1758], ["Ga", 0.0, 0.8333, 0.1758], ["Ga", 1.0, 0.3333, 0.1758], ["N", 0.0, 0.5, 0.1903], ["N", 0.1667, 0.8333, 0.1903], ["N", 0.0, 0.0, 0.1903], ["N", 0.1667, 0.3333, 0.1903], ["N", 0.3333, 0.6667, 0.1903], ["N", 0.3333, 0.1667, 0.1903], ["N", 0.5, 0.5, 0.1903], ["N", 0.6667, 0.8333, 0.1903], ["N", 0.5, 0.0, 0.1903], ["N", 0.6667, 0.3333, 0.1903], ["N", 0.8333, 0.6667, 0.1903], ["N", 0.8333, 0.1667, 0.1903], ["Ga", 0.0, 0.5, 0.2344], ["Ga", 0.1667, 0.8333, 0.2344], ["Ga", 0.0, 0.0, 0.2344], ["Ga", 0.1667, 0.3333, 0.2344], ["Ga", 0.3333, 0.6667, 0.2344], ["Ga", 0.3333, 0.1667, 0.2344], ["Ga", 0.5, 0.5, 0.2344], ["Ga", 0.6667, 0.8333, 0.2344], ["Ga", 0.5, 0.0, 0.2344], ["Ga", 0.6667, 0.3333, 0.2344], ["Ga", 0.8333, 0.6667, 0.2344], ["Ga", 0.8333, 0.1667, 0.2344], ["N", 0.1667, 0.6667, 0.2489], ["N", 0.3333, 1.0, 0.2489], ["N", 0.1667, 0.1667, 0.2489], ["N", 0.3333, 0.5, 0.2489], ["N", 0.5, 0.8333, 0.2489], ["N", 0.5, 0.3333, 0.2489], ["N", 0.6667, 0.6667, 0.2489], ["N", 0.8333, 1.0, 0.2489], ["N", 0.6667, 0.1667, 0.2489], ["N", 0.8333, 0.5, 0.2489], ["N", 0.0, 0.8333, 0.2489], ["N", 1.0, 0.3333, 0.2489], ["H", 0.3333, 1.0, 0.2719], ["H", 0.1667, 0.1667, 0.2719], ["H", 0.3333, 0.5, 0.2719], ["H", 0.5, 0.8333, 0.2719], ["H", 0.6667, 0.6667, 0.2719], ["H", 0.6667, 0.1667, 0.2719], ["H", 0.8333, 0.5, 0.2719], ["H", 0.0, 0.8333, 0.2719], ["H", 1.0, 0.3333, 0.2719], ["O", 0.509, 0.3841, 0.9031], ["O", 0.0003, 0.0154, 0.8483], ["O", 0.8046, 0.4098, 0.735], ["Zr", 0.2052, 0.1257, 0.7574], ["Ti", 0.3982, 0.2508, 0.8229], ["Zr", 0.1903, 0.0324, 0.8671], ["N", 0.3723, 0.2264, 0.6727], ["N", 0.5724, 0.6687, 0.7827], ["Zr", 0.3469, 0.9344, 0.7575], ["O", 0.9866, 0.51, 0.6746], ["N", 0.0432, 0.7272, 0.7261], ["N", 0.1774, 0.9388, 0.7824], ["Ti", 0.4255, 0.6836, 0.7507], ["Ti", 0.5418, 0.0747, 0.8143], ["N", 0.0055, 0.5004, 0.9563], ["N", 0.0198, 0.3237, 0.7953], ["O", 0.7921, 0.6938, 0.6743], ["Zr", 0.3765, 0.7806, 0.8703], ["O", 0.8169, 0.9947, 0.899], ["N", 0.322, 0.1345, 0.9538], ["O", 0.1387, 0.1197, 0.9072], ["O", 0.6886, 0.2409, 0.848], ["O", 0.6977, 0.3132, 0.6779], ["N", 0.4869, 0.9114, 0.7889], ["Zr", 0.8397, 0.8458, 0.8783], ["O", 0.7386, 0.66, 0.7333], ["O", 0.1663, 0.6804, 0.898], ["Ti", 0.6889, 0.5818, 0.8198], ["Ti", 0.1078, 0.3873, 0.7541], ["Ti", 0.0876, 0.9097, 0.705], ["O", 0.5152, 0.5259, 0.6722], ["O", 0.0677, 0.4775, 0.7228], ["N", 0.6686, 0.4697, 0.7844], ["Zr", 0.686, 0.5546, 0.9347], ["N", 0.3213, 0.6733, 0.9567], ["O", 0.9954, 0.0054, 0.9575], ["Zr", 0.8279, 0.346, 0.9346], ["Zr", 0.7129, 0.1041, 0.8804], ["Ti", 0.8653, 0.3562, 0.6983], ["N", 0.269, 0.0238, 0.7237], ["O", 0.6851, 0.3684, 0.9596], ["O", 0.8352, 0.6748, 0.9607], ["Zr", 0.1668, 0.5464, 0.8128], ["Zr", 0.627, 0.2855, 0.7606], ["Ti", 0.4759, 0.8378, 0.6945], ["N", 0.2685, 0.5404, 0.7724], ["N", 0.2505, 0.226, 0.8466], ["N", 0.4512, 0.5648, 0.7252], ["O", 0.7016, 0.6873, 0.9029], ["O", 0.4075, 0.6594, 0.8365], ["N", 0.1796, 0.2832, 0.7334], ["O", 0.2931, 0.9937, 0.9021], ["O", 0.8876, 0.1729, 0.8435], ["Zr", 0.0114, 0.1533, 0.7021], ["Zr", 0.3514, 0.3718, 0.6977], ["O", 0.5032, 0.9806, 0.9581], ["O", 0.1669, 0.3194, 0.6744], ["Zr", 0.1348, 0.9623, 0.9358], ["N", 0.337, 0.7754, 0.728], ["N", 0.7111, 0.1916, 0.7914], ["O", 0.2077, 0.7144, 0.8411], ["O", 0.9048, 0.2602, 0.9031], ["Zr", 0.6525, 0.3763, 0.8743], ["Zr", 0.9878, 0.1629, 0.9286], ["O", 0.0151, 0.9971, 0.7343], ["Ti", 0.8705, 0.2995, 0.8199], ["Zr", 0.3365, 0.3164, 0.9327], ["Zr", 0.5058, 0.7937, 0.9348], ["Ti", 0.6498, 0.6779, 0.6968], ["O", 0.8106, 0.4929, 0.9047], ["O", 0.4274, 0.6632, 0.8943], ["O", 0.8814, 0.1934, 0.733], ["O", 0.7625, 0.9413, 0.7865], ["Zr", 0.4629, 0.1534, 0.7004], ["Zr", 0.4831, 0.4615, 0.7628], ["O", 0.0646, 0.0946, 0.7942], ["O", 0.334, 0.3019, 0.7877], ["O", 0.3305, 0.6949, 0.6736], ["O", 0.6549, 0.8105, 0.9599], ["Ti", 0.7325, 0.7924, 0.7592], ["N", 0.5289, 0.4329, 0.8408], ["N", 0.0278, 0.0049, 0.6769], ["O", 0.1529, 0.8142, 0.6754], ["O", 0.9746, 0.4735, 0.8418], ["O", 0.1544, 0.811, 0.959], ["O", 0.0709, 0.8386, 0.8409], ["O", 0.8724, 0.753, 0.7869], ["O", 0.0234, 0.5784, 0.7854], ["Ti", 0.0686, 0.2014, 0.8282], ["O", 0.1854, 0.4073, 0.8409], ["O", 0.8513, 0.1849, 0.9585], ["N", 0.5109, 0.9366, 0.9016], ["O", 0.6213, 0.8139, 0.674], ["O", 0.8762, 0.2081, 0.676], ["Ti", 0.1409, 0.6658, 0.704], ["O", 0.4928, 0.4818, 0.958], ["Zr", 0.5901, 0.8178, 0.8149], ["Zr", 0.8999, 0.6066, 0.7592], ["Ti", 0.4695, 0.06, 0.9233], ["O", 0.7164, 0.7626, 0.8398], ["O", 0.395, 0.098, 0.8442], ["Ti", 0.158, 0.655, 0.9404], ["O", 0.4897, 0.993, 0.6747], ["O", 0.8051, 0.5733, 0.8487], ["O", 0.0108, 0.8418, 0.8959], ["O", 0.258, 0.3861, 0.9007], ["O", 0.1589, 0.2982, 0.9567], ["O", 0.5728, 0.9536, 0.846], ["N", 0.5541, 0.0881, 0.7365], ["Ti", 0.0315, 0.9103, 0.8049], ["Zr", 0.707, 0.0512, 0.7554], ["N", 0.6319, 0.8459, 0.7318], ["Zr", 0.3634, 0.4671, 0.8646], ["Zr", 0.0231, 0.6568, 0.8634], ["N", 0.6326, 0.2086, 0.9065], ["O", 0.4512, 0.1462, 0.789], ["N", 0.4767, 0.3125, 0.732]]}, "definitions": "The barrier for holes is the channel's valence edge less the insulator's, and that for electrons is the insulator's conduction edge less the channel's. By our own rule, the glass's valence edge passes over one filled level for every 20 anions, which in oxides usually puts it 0.2 to 0.7 eV under the highest, and with nitrogen can put it further. Its conduction edge passes over up to as many empty levels that are spread over fewer than ten atoms.", "run_times": ["r²SCAN and HSE06 on the channel's crystal (4 atoms): 11 s on 16 vCPUs (Intel Xeon).", "melt, quench and vibrations of the glass with PET-MAD, 6 runs (104 atoms): 2,060 to 2,175 s each on 4 vCPUs (AMD EPYC).", "r²SCAN relaxation of the glass in the DFT code, 6 runs (104 atoms): 117 to 551 s each on 16 vCPUs (AMD EPYC, Intel Xeon).", "levels of the glass in the DFT code, once with HSE06 and twice with dielectric-dependent PBE0, 6 runs (104 atoms): 283 to 658 s each on 16 vCPUs (AMD EPYC, Intel Xeon).", "melt and quench of the insulator on the channel with PET-MAD, 10 runs (285 atoms): 1,115 to 1,453 s each on 16 vCPUs (AMD EPYC, Intel Xeon).", "r²SCAN relaxation of the stack in the DFT code, 10 runs (375 atoms): 290 to 982 s each on 16 vCPUs (AMD EPYC, Intel Xeon)."]}